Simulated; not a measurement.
{"formula": "HgTe", "space_group": "F-43m", "property": "the optical frequencies, with the atoms that move in each", "method": {"name": "lattice dynamics at Γ, starting from the crystal as relaxed in vdW-DF-cx", "program": "VASP 6.6.1", "run_in": "vdW-DF-cx", "as_run": ["VASP calculated the vibrations at Γ from displacements in vdW-DF-cx, for the relaxed crystal."], "in_general": "The harmonic frequencies at the zone centre of the primitive cell are calculated in the ground state's own method and magnetic order, for a metal or an insulator. They leave out the longitudinal shift, anharmonicity and the rest of the zone, so they can't show that a crystal is stable. Against 15 or more crystals' measurements, r²SCAN's and HSE06's highest frequency was typically 2 or 3% off, more if soft. Our DFT code gives the force constants, or VASP the forces on displaced atoms, from which our own scripts take them. The scripts impose the crystal's symmetry and the acoustic sum rule, and find the modes."}, "notes": ["VASP calculated the vibrations at Γ from displacements in vdW-DF-cx, for the relaxed crystal."], "values": {"lowest_optical_vibration_at_Γ_in_cm⁻¹": 107, "highest_vibration_at_Γ_without_the_longitudinal_shift_in_cm⁻¹": 107}, "structure": {"cell": {"a": 6.538}, "sites": [["Hg", "4a", 0, 0, 0], ["Te", "4c", 0.25, 0.25, 0.25]], "relaxed_in": "vdW-DF-cx", "starting_structure": "a measured one from the Crystallography Open Database"}, "notes_on_the_results": {"notes": ["Optical vibrations at Γ in cm⁻¹: 107 (×3). Its kinetic energy is 61% Te and 39% Hg.", "Each element's frequency in cm⁻¹, if one of its atoms moved in every primitive cell, all in step, with the other atoms held, as a root mean square over sites and directions: Hg 67 and Te 83. The root mean square of all the frequencies at Γ, with the three acoustic ones as zero, is 75 cm⁻¹."]}, "run_times": {"this_calculation": ["VASP, vdW-DF-cx forces in one displaced cell for Γ phonons, 2 runs (2 atoms, 14×14×14 k-mesh): 2.0 to 2.1 min each on 16 vCPUs."]}}